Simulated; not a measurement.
{"formula": "Ag3BiF7", "space_group": "Cm", "property": "orbital make-up of the electronic states", "method": {"name": "r²SCAN, with Löwdin's projections of the states", "program": "our DFT code", "known_error": "In our tests on 61 crystals, our DFT code and VASP agreed within 0.05 eV on a centre and 1 point on a share nine times in ten, but another choice of orbitals often changes a share by 10 to 60% of itself, and typically moves a centre by 0.1 eV, or by 0.3 for an early metal's d and 0.7 for a metal's p."}, "notes": ["Our DFT code projects the states on free atoms' orbitals, made orthogonal by Löwdin's method, and our own script averages over energy, so counts and shares are approximate.", "A shell's centre is the mean energy of the middle 80% of its filled states, over all its element's atoms, and its marks are the means around their 10% and 90% points. Its count includes its share of the bonds, so a formally empty shell has one too.", "What a shell has below the lowest energy that is counted, as in the 2s bands of N, O and F, is left out, so its count can be short.", "Energies are from the valence-band top, and states are counted down to −12 eV, or −17 for Bi 6s. A shell may have gaps between its marks, so its centre is a mean and needn't be a level. Weight in a distant band can pull a mark far out, and the centre too.", "The shares of the highest filled and the lowest empty state are means over any states that are degenerate with them. Those within 0.3 eV can differ, since a flatter band nearby can outweigh that state.", "The rest of the states lies in shells that aren't named, such as most elements' outer s, or in no orbital, as between the atoms. Most metals' empty p shells aren't projected on, so their neighbours' counts and shares take in part of that weight.", "These states are calculated without spin–orbit coupling, which would split Bi 6p.", "The remaining notes are on the crystal's structure and ground state.", "r²SCAN can choose the wrong magnetic order, or give one to a crystal that really has none."], "caution": "The crystal's structure or ground state is in some doubt; see the notes after the results.", "values": {"filled_shells": {"Ag 4d": {"electrons_per_atom": 9.7, "centre_eV": -1.47, "lower_mark_eV": -3.9, "upper_mark_eV": -0.5}, "Bi 6s": {"electrons_per_atom": 1.8, "centre_eV": -8.09, "lower_mark_eV": -9.8, "upper_mark_eV": -1.4}, "Bi 6p": {"electrons_per_atom": 1.0, "centre_eV": -4.8, "lower_mark_eV": -5.5, "upper_mark_eV": -1.8}, "F 2p": {"electrons_per_atom": 5.7, "centre_eV": -3.81, "lower_mark_eV": -5.3, "upper_mark_eV": -1.6}}, "shares_within_0.3_eV_of_the_valence_band_top_percent": {"Ag 4d": 68, "F 2p": 29, "Bi 6s": 1, "the rest": 2}, "shares_within_0.3_eV_of_the_conduction_band_bottom_percent": {"Ag 4d": 66, "F 2p": 31, "Bi 6p": 1, "the rest": 2}, "shares_of_the_highest_filled_state_percent": {"Ag 4d": 68, "F 2p": 29, "Bi 6s": 1, "Bi 6p": 1, "the rest": 2}, "shares_of_the_lowest_empty_state_percent": {"Ag 4d": 66, "F 2p": 30, "Bi 6p": 1, "the rest": 3}}, "structure": {"cell": {"a": 7.962, "b": 7.844, "c": 6.838, "beta": 126.21}, "sites": [["Ag", "2a", 0, 0, 0], ["Ag", "4b", 0.0131, 0.2405, 0.5023], ["Bi", "2a", 0.5306, 0, 0.9719], ["F", "2a", 0.2182, 0, 0.8634], ["F", "2a", 0.5811, 0, 0.6328], ["F", "2a", 0.9181, 0, 0.2888], ["F", "4b", 0.0873, 0.2947, 0.2296], ["F", "4b", 0.4001, 0.2482, 0.7408]], "relaxed_in": "r²SCAN", "starting_structure": "a calculated one from the Alexandria database"}, "ground_state": {"method": "r²SCAN", "program": "our DFT code", "energy_above_hull_meV_per_atom": 39, "magnetic_order": "antiferromagnetic", "kind_of_order_is_decided_in_this_method": false}, "notes_on_the_results": {"notes": ["The remaining notes are on the crystal's structure and ground state.", "The magnetic order is undecided, since the lowest states are too close to rank with confidence.", "The gap depends on the order: in r²SCAN and on the same k-points, another state, with a net moment of 1.0 μB per formula unit, has a gap that is 0.18 eV narrower.", "Without a U, the gap in r²SCAN of a compound with moments on an open d shell can be several times too narrow."]}, "run_times": {"this_property": ["Our DFT code, r²SCAN single point with density of states (22 atoms, 108 k-points, 500-point k-mesh for the density of states, spin-polarised): 3.4 min on 16 vCPUs (AMD EPYC)."]}}